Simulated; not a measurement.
{"formula": "Mg14VZn", "space_group": "Amm2", "property": "relaxed structure and formation energy", "method": {"name": "r²SCAN", "program": "dft", "known_error": "On magnetic metals in our tests, it missed measured formation enthalpies by 0.08 eV per atom and volumes by 2% on average. Its competing phases and elements may have used any of our builds. Put on one zero, their energies agreed within 0.13 meV per atom in nine of ten, but about one magnetic run in fifty ended in another state."}, "notes": ["A learned potential took the relaxation's first steps, and DFT finished it. No distortion of lower symmetry was looked for, except any that an order of spins or orbitals brings, so the crystal may be unstable against one.", "The hull is built from a list of measured and predicted phases of these elements, in the same method. Most of those were relaxed by a learned potential and then loosely by DFT, which in a few left the potential's cell as it was.", "In our tests the cohesive energies of 22 transition metals missed by 0.4 eV per atom on average, and a compound carries its elements' errors in proportion.", "The states at the Fermi level are averaged over about 0.1 eV.", "A label such as Mg1 counts that element's sites, in the structure's order.", "The formation energy is relative to hcp Mg, bcc V and hcp Zn.", "The relaxed crystal is itself among the listed phases, one from the Materials Project.", "r²SCAN can give a metal moments that are too large, or that the real one lacks, and can choose the wrong order."], "caution": "Some of these results are doubtful; see the notes after them.", "values": {"formation_energy_eV_per_atom": 0.042, "energy_above_hull_meV_per_atom": 57, "cohesive_energy_eV_per_atom": 1.84, "band_gap_eV": 0.0, "states_at_fermi_level_per_eV_per_atom": 0.33, "unenhanced_sommerfeld_coefficient_mJ_per_K2_per_mol_of_atoms": 0.78, "density_g_per_cm3": 2.22, "volume_Å3_per_atom": 21.31, "magnetic_order": "antiferromagnetic", "kind_of_order_is_decided_in_this_method": true, "net_moment_μB_per_formula_unit": 0.0, "dimensions_of_bonding": 3, "is_polar": true, "nearest_neighbours_Å": {"Mg–Zn": 2.97, "Mg–V": 2.98, "Mg–Mg": 3.04}, "neighbours": {"Mg1, Mg2 and Mg5": "12 Mg at 3.10 to 3.21 Å [anticuboctahedron]", "Mg3": "11 Mg at 3.05 to 3.17 Å and 1 Zn at 3.06 Å [anticuboctahedron]", "Mg4": "11 Mg at 3.06 to 3.18 Å and 1 V at 3.06 Å [anticuboctahedron]", "Mg6": "8 Mg at 3.04 to 3.18 Å, 2 V at 3.08 and 3.17 Å and 2 Zn at 3.11 and 3.14 Å [anticuboctahedron]", "Mg7": "1 Zn at 2.97 Å, 1 V at 2.98 Å and 10 Mg at 3.04 to 3.21 Å [anticuboctahedron]", "V": "10 Mg at 2.98 to 3.17 Å and 2 Zn at 3.14 Å [anticuboctahedron]", "Zn": "10 Mg at 2.97 to 3.14 Å and 2 V at 3.14 Å [anticuboctahedron]"}, "lowest_mixture_of_other_formulas": [{"formula": "Mg", "share_of_atoms": 0.844}, {"formula": "MgZn2", "space_group": "P6_3/mmc", "share_of_atoms": 0.094, "formation_energy_eV_per_atom": -0.165, "structure_is_from": "the Materials Project"}, {"formula": "V", "share_of_atoms": 0.062}], "energy_above_that_mixture_meV_per_atom": 57}, "structure": {"cell": {"a": 10.03, "b": 6.282, "c": 10.824}, "sites": [["Mg", "2a", 0, 0, 0.0008], ["Mg", "2a", 0, 0, 0.5], ["Mg", "4c", 0.2547, 0, 0.1674], ["Mg", "4c", 0.2519, 0, 0.6662], ["Mg", "4d", 0, 0.2495, 0.2524], ["Mg", "4e", 0.5, 0.2469, 0.747], ["Mg", "8f", 0.263, 0.25, 0.4216], ["V", "2b", 0.5, 0, 0.5009], ["Zn", "2b", 0.5, 0, -0.0003]], "relaxed_in": "r²SCAN", "before_relaxation": {"source": "a calculated one from the Alexandria database", "space_group": "Amm2", "cell": {"a": 10.241, "b": 6.243, "c": 10.829}, "sites": [["Mg", "2a", 0, 0, 0], ["Mg", "2a", 0, 0, 0.4998], ["Mg", "4c", 0.2533, 0, 0.1664], ["Mg", "4c", 0.2533, 0, 0.6654], ["Mg", "4d", 0, 0.2499, 0.2516], ["Mg", "4e", 0.5, 0.2487, 0.7477], ["Mg", "8f", 0.2627, 0.2492, 0.4201], ["V", "2b", 0.5, 0, 0.5014], ["Zn", "2b", 0.5, 0, 0.0004]]}}, "notes_on_the_results": {"notes": ["Another structure of this formula, one from the Materials Project in space group P-6m2, lies 1 meV per atom below the crystal, which counts as a tie, and has nearly the same volume.", "A non-collinear magnetic order, of which none was calculated, is likely to be lower.", "In its magnetic order, a distortion shifts atoms by up to 0.01 Å, which is averaged out in the structure that is given."]}, "run_times": {"relaxation_and_ground_state": ["The learned potential PET-OMat, first guess at the structure, which DFT may not use (16 atoms): 9 s on 4 vCPUs (AMD EPYC).", "r²SCAN single point, 2 runs (16 atoms): 27 s (128 k-points, light settings) and 41 s (32 k-points, spin-polarised) on 4 vCPUs (Intel Xeon).", "r²SCAN single point, 10 runs (spin-polarised): from 15 s (32 atoms, 80 k-points, light settings) to 79 s (32 atoms, 324 k-points) on 16 vCPUs, summing to 6.2 min.", "r²SCAN relaxation, 3 runs (spin-polarised, 4 steps): from 39 s (16 atoms, 120 k-points) to 2.1 min (32 atoms, 324 k-points) on 16 vCPUs, summing to 3.8 min.", "r²SCAN single point with band energies (32 atoms, 324 k-points, bands at 128 k-points, spin-polarised): 7.0 min on 16 vCPUs (Intel Xeon).", "Together these used 4.6 vCPU-hours."]}}